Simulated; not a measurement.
{"formula": "Mg6PdSn2", "space_group": "P-62m", "property": "Mössbauer parameters", "of": {"nucleus": "119Sn"}, "method": {"name": "r²SCAN", "program": "dft", "known_error": "In our tests its isomer shifts missed 27 measured ones by 0.12 mm/s on average, and its splittings were typically a quarter off, and too large for tin(II)."}, "notes": ["The parameters are for atoms at rest. Velocities are for the γ ray of 23.87 keV. The splitting has the sign of eQVzz, for the excited level's tabulated quadrupole moment Q of −132 mb (Stone, IAEA, INDC(NDS)-0833, 2021).", "The isomer shift is against CaSnO₃ or SnO₂, from the density at the nucleus by a straight line that is fitted to the measured shifts of 27 sites. How well it ranks similar crystals hasn't been tested.", "Spin–orbit coupling is left out, which can move the gradients at and beside Sn. In our tests it moved some heavy elements' by next to nothing, and Bi's in Bi₂Se₃ by over half."], "values": {"sites": {"Sn": {"isomer_shift_mm_per_s": 2.11, "quadrupole_splitting_mm_per_s": -1.78, "Vzz_1e21_V_per_m2": 21.5, "asymmetry": 0, "Vzz_axis": "along c"}}}, "structure": {"cell": {"a": 7.951, "c": 3.505}, "sites": [["Mg", "3f", 0.3644, 0, 0], ["Mg", "3g", 0.7468, 0, 0.5], ["Pd", "1a", 0, 0, 0], ["Sn", "2d", "1/3", "2/3", 0.5]], "relaxed_in": "r²SCAN", "starting_structure": "a calculated one from the Open Quantum Materials Database"}, "ground_state": {"method": "r²SCAN", "program": "dft", "energy_above_hull_meV_per_atom": 43, "magnetic_order": "none"}, "notes_on_the_results": {"notes": ["By Löwdin's projections, Sn's valence shell holds 1.78 s and 4.03 p electrons, of which the p orbital along the axis of Vzz holds 1.04 electrons, and the two across it 1.49 each on average. These counts move charge from anions to cations, so they compare only between sites with like neighbours, and to about 0.03 electron. In our tests such counts followed large changes of a gradient, but not always those of about 10%. In a few test crystals an s electron was worth about +3.6 mm/s of shift, and a p electron −0.4."]}, "run_times": {"this_property": ["r²SCAN single point with electric field gradients (9 atoms, 2,783 k-points): 20 s on 16 vCPUs (AMD EPYC).", "r²SCAN single point with electric field gradients (9 atoms, 1,152 k-points): 38 s on 4 vCPUs (AMD EPYC).", "r²SCAN single point (9 atoms, 504 k-points): 34 s on 4 vCPUs (AMD EPYC).", "Together these used 10 vCPU-minutes."]}}